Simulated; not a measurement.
{"formula": "La3Co2Si4", "space_group": "C2/m", "property": "relaxed structure and formation energy", "method": {"name": "r²SCAN", "program": "dft", "known_error": "On magnetic metals in our tests, it missed measured formation enthalpies by 0.08 eV per atom and volumes by 2% on average. Its competing phases and elements may have used any of our builds. Put on one zero, their energies agreed within 0.13 meV per atom in nine of ten, but about one magnetic run in fifty ended in another state."}, "notes": ["A learned potential took the relaxation's first steps, and DFT finished it. No distortion of lower symmetry was looked for, except any that an order of spins or orbitals brings, so the crystal may be unstable against one.", "The hull is built from a list of measured and predicted phases of these elements, in the same method. Most of those were relaxed by a learned potential and then loosely by DFT, which in a few left the potential's cell as it was.", "In our tests the cohesive energies of 22 transition metals missed by 0.4 eV per atom on average, and a compound carries its elements' errors in proportion.", "The states at the Fermi level are averaged over about 0.1 eV.", "A label such as La1 counts that element's sites, in the structure's order.", "The formation energy is relative to double hcp La, ferromagnetic fcc Co (lower in r²SCAN than its usual form) and diamond Si.", "Our list of phases has no other structure of this formula, so none was compared.", "r²SCAN puts the magnetic metals Cr, Fe and Co too low in energy beside many of their compounds, so one that has been made can seem unstable, most of all where that element is among its competing phases. In our tests, the formation energies of CoSb, Co₂P, Zr₂Co, HfCo₂, FeGe, FeSi and Cr₃Si lay about 0.1 to 0.2 eV per atom above measured ones, but those of Pt's alloys with Cr or Fe (CrPt₃, FePt, FePt₃ and Fe₃Pt) lay about as far below."], "caution": "Some of these results are doubtful; see the notes after them.", "values": {"formation_energy_eV_per_atom": -0.656, "energy_above_hull_meV_per_atom": 67, "cohesive_energy_eV_per_atom": 5.09, "band_gap_eV": 0.0, "states_at_fermi_level_per_eV_per_atom": 0.43, "unenhanced_sommerfeld_coefficient_mJ_per_K2_per_mol_of_atoms": 1.02, "density_g_per_cm3": 5.92, "volume_Å3_per_atom": 20.16, "magnetic_order": "antiferromagnetic", "kind_of_order_is_decided_in_this_method": true, "net_moment_μB_per_formula_unit": 0.0, "dimensions_of_bonding": 3, "is_polar": false, "nearest_neighbours_Å": {"Co–Si": 2.27, "La–Si": 3.09}, "neighbours": {"La1": "8 Si (2 at 3.09, 4 at 3.19 and 2 at 3.46 Å), 4 Co at 3.75 Å and 4 La at 3.77 Å", "La2": "8 Si at 3.09 to 3.35 Å, 4 Co (2 at 3.12, 1 at 3.14 and 1 at 3.46 Å) and 3 La (1 at 3.16 and 2 at 3.77 Å)", "Co": "4 Si (2 at 2.27, 1 at 2.29 and 1 at 2.37 Å), 2 Co at 2.96 Å and 4 La (2 at 3.12, 1 at 3.14 and 1 at 3.46 Å)", "Si1": "3 Co (2 at 2.27 and 1 at 2.29 Å) and 6 La at 3.09 to 3.35 Å", "Si2": "1 Co at 2.37 Å, 2 Si at 2.59 Å and 6 La (3 at 3.09, 2 at 3.19 and 1 at 3.46 Å)"}, "lowest_mixture_of_other_formulas": [{"formula": "LaCo2Si2", "space_group": "I4/mmm", "share_of_atoms": 0.556, "formation_energy_eV_per_atom": -0.653, "structure_is_from": "the Materials Project"}, {"formula": "LaSi", "space_group": "Cmcm", "share_of_atoms": 0.444, "formation_energy_eV_per_atom": -0.809, "structure_is_from": "the Materials Project"}], "energy_above_that_mixture_meV_per_atom": 67}, "structure": {"cell": {"a": 11.572, "b": 4.073, "c": 8.097, "beta": 108.01}, "sites": [["La", "2a", 0, 0, 0], ["La", "4i", 0.3963, 0, 0.3191], ["Co", "4i", 0.2963, 0, 0.6376], ["Si", "4i", 0.1282, 0, 0.3961], ["Si", "4i", 0.2775, 0, 0.9206]], "relaxed_in": "r²SCAN", "before_relaxation": {"source": "a calculated one from the Alexandria database", "space_group": "C2/m", "cell": {"a": 11.514, "b": 4.077, "c": 8.086, "beta": 107.86}, "sites": [["La", "2a", 0, 0, 0], ["La", "4i", 0.3969, 0, 0.3168], ["Co", "4i", 0.2969, 0, 0.6358], ["Si", "4i", 0.1259, 0, 0.3965], ["Si", "4i", 0.2779, 0, 0.9199]]}}, "notes_on_the_results": {"notes": ["The relaxed crystal is itself among the listed phases, one from Alexandria.", "DFT often gives a metal weak moments that the real one lacks, so this one's may not be real."]}, "run_times": {"relaxation_and_ground_state": ["The learned potential PET-OMat, first guess at the structure, which DFT may not use (9 atoms): 7 s on 4 vCPUs (Intel Xeon).", "r²SCAN single point, 6 runs (9 atoms): from 12 s (60 k-points, spin-polarised) to 20 s (240 k-points, light settings) on 4 vCPUs, summing to 96 s.", "r²SCAN single point, 15 runs: from 10 s (9 atoms, 200 k-points, spin-polarised, light settings) to 60 s (18 atoms, 288 k-points, spin-polarised) on 16 vCPUs (AMD EPYC), summing to 5.0 min.", "r²SCAN relaxation, 3 runs (6 steps): from 13 s (9 atoms, 240 k-points) to 48 s (18 atoms, 120 k-points, spin-polarised) on 16 vCPUs (AMD EPYC), summing to 75 s.", "r²SCAN single point with band energies (18 atoms, 288 k-points, bands at 357 k-points, spin-polarised): 2.2 min on 16 vCPUs (AMD EPYC).", "Together these used 2.4 vCPU-hours."]}}